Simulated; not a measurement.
{"formula": "Pu2N2F", "space_group": "C2/m", "property": "electric field gradients and quadrupole couplings", "method": {"name": "r²SCAN", "program": "dft", "known_error": "In our tests on 74 crystals, none a known magnet or with a U, 83 quadrupole couplings lay typically 10% from the measured ones, but small ones can be far off, and in four salts with nearly degenerate d orbitals Fe's Mössbauer splittings were mostly 1.6 to 3 times too large."}, "notes": ["The gradients are for atoms at rest. Vzz is the tensor's principal value of largest size. A coupling is the size of eQVzz/h, for the isotope's tabulated quadrupole moment Q (Stone, IAEA, INDC(NDS)-0833, 2021).", "Spin–orbit coupling is left out, which can move the gradients at and beside Pu. In our tests it moved some heavy elements' by next to nothing, and Bi's in Bi₂Se₃ by over half.", "The gradients are those of the magnetic state, whose order, uneven filling of the orbitals or slight distortion can give a site a gradient or an asymmetry that the structure's symmetry forbids. Where it makes a site's atoms differ, the largest is given. An NQR line leaves out the hyperfine field of that order, which would split it.", "The remaining notes are on the crystal's structure and ground state.", "A partly filled 5f shell has several states in r²SCAN, and a calculation can end in one that is up to 0.1 eV per atom above the lowest, with another gap and another ranking of the magnetic orders. An order of the 5f electrons can distort a crystal far more here than it really does: in our tests it strained a cubic one by 3.5%.", "r²SCAN puts the filled 5f levels of plutonium too high and the empty ones too low, so the real gap may be much wider than r²SCAN's, as it was by 1.5 to 2 eV in our tests of three dioxides.", "r²SCAN can choose the wrong magnetic order, or give one to a crystal that really has none."], "caution": "Some of these results are doubtful; see the notes after them.", "values": {"sites": {"Pu": {"Vzz_1e21_V_per_m2": null}, "N": {"Vzz_1e21_V_per_m2": -0.169, "asymmetry": 0.27, "Vzz_axis": "at 70° to its shortest bond (to Pu)", "isotope": "14N", "quadrupole_coupling_size_MHz": 0.084, "highest_NQR_line_MHz": 0.068}, "F": {"Vzz_1e21_V_per_m2": -1.78, "asymmetry": 0.28}}}, "structure": {"cell": {"a": 6.847, "b": 3.838, "c": 5.877, "beta": 93.08}, "sites": [["Pu", "4i", 0.3501, 0, 0.7304], ["N", "4i", 0.3322, 0, 0.346], ["F", "2a", 0, 0, 0]], "relaxed_in": "r²SCAN", "starting_structure": "a calculated one from the Alexandria database"}, "ground_state": {"method": "r²SCAN", "program": "dft", "energy_above_hull_meV_per_atom": 52, "magnetic_order": "ferromagnetic"}, "notes_on_the_results": {"notes": ["In 10²¹ V/m², Vzz comes out as +27.5 (asymmetry 0.80) at Pu. That isn't given as a value, since the f shell may be partly filled, and this calculation can't be relied on for which of its orbitals are filled.", "By Löwdin's projections, N's p orbital along the axis of Vzz holds 1.33 electrons, and the two across it 1.32 each on average. These counts move charge from anions to cations, so they compare only between sites with like neighbours, and to about 0.03 electron. In our tests an imbalance of under 0.2 electron followed the gradient poorly.", "Where the asymmetry is near 1, Vzz's sign and axis say little.", "The remaining notes are on the crystal's structure and ground state.", "The crystal's relaxation began in space group P-3m1 with 5 atoms in the primitive cell, and didn't keep that symmetry.", "The ground state's moments on plutonium are the spins alone, without the orbital moments that spin–orbit coupling brings. The real moments on plutonium, and their order, may be quite different, or they may vanish."]}, "run_times": {"this_property": ["r²SCAN single point with electric field gradients (5 atoms, 1,183 k-points, spin-polarised): 55 s on 16 vCPUs (Intel Xeon).", "r²SCAN single point (5 atoms, 1,183 k-points, spin-polarised): 94 s on 16 vCPUs (Intel Xeon).", "Together these used 40 vCPU-minutes."]}}